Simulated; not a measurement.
{"step": "IrCp(CO)2* → Ir(CO)2* + (Cp)*", "abbreviations": {"Cp": "cyclopentadienyl, C5H5"}, "face": "IrAl(110)", "about": "Part of a network of reactions for the thermal atomic layer deposition of IrAl on itself. The slab was cut from the crystal at rev-vdW-DF2's lattice (a = 3.006 Å), and is 6.5 Å thick, with its lowest 50% of atoms held and Al and Ir outermost. In rev-vdW-DF2 it had the lowest surface energy, by only 1 to 3%, of 8 endings of 5 low-index faces that aren't polar, each in its smallest cell, at chemical potentials midway between those of the film's equilibria with its two neighbouring solids. In rev-vdW-DF2's tests of this slab with Cl, CO and an adatom, a finer k-mesh than the energies' moved an energy of adsorption by up to 0.04 eV (2.2%), a wider cell (where the site was the same) by 0.02 eV (1.0%), and more held layers by 0.08 eV (4.1%), where the percentages are of those energies' mean size.", "method": "Plane-wave PAW DFT in our DFT code. rev-vdW-DF2 made the structures and vibrations, from starts that learned potentials proposed, and r²SCAN+rVV10, optB88-vdW and RPBE are single points on those structures. optB88-vdW is close kin to rev-vdW-DF2, so their agreement shows little, and RPBE has no dispersion, so it binds large fragments too weakly. A star marks what is adsorbed. Each fragment is alone in its cell on a clean face, where a film that grows is crowded and rough. Energies are electronic, with no zero-point energy unless they say so. The slab is Al56Ir56, with its lowest 56 atoms held, in a cell of 1.79 nm² by 25 Å, with a dipole correction. Its k-mesh is 2×2 shifted for structures and 2×2 shifted for energies, which are extrapolated from a Gaussian smearing of 0.2 eV. Each energy had a search for lower electronic states. rev-vdW-DF2's also tested for a magnet, and the other methods have spin only where it found one. Wavenumbers are with the slab held still, so by the reduced mass the stretch of a bond to one of its atoms is too low, by up to about half where that atom is much the lighter. Reactants and products are each at their lowest found, and apart, from runs that aren't among those timed here. For a metal complex that any cycle doses, a whole silane, H2, O2, O3 and N2O, that is only among the forms in which it lands from the gas. Free molecules and solids were relaxed in rev-vdW-DF2 too, in cells and meshes of their own, and each method has one cutoff for them and the slab. Atoms count as bonded within 1.22 times the sum of their covalent radii plus 0.1 Å, and hollows of different stacking aren't told apart.", "search": "The learned potential PET-MAD began 32 scans, and refined the lowest, which it also tried at 24 other places. Another learned potential climbed from 32 copies of the lowest tops. DFT tried 1 of the lowest paths, and a lower one may exist. Moves between sites and conformers are taken to be faster than the step. One calculator jumped between all these structures, which is the likely cause of any warning on its trajectory's energy.", "known_errors": ["Against 15 barriers of small molecules on Ru, Rh, Ir and NiAl, derived from measurements (three are those of functionals that match molecular beams, one of them RPBE), the mean absolute error was 0.41 eV (46% of the mean size) in rev-vdW-DF2, 0.50 (55%) in r²SCAN+rVV10, 0.35 (39%) in optB88-vdW and 0.16 (18%) in RPBE. On average rev-vdW-DF2 put the 7 from the gas 0.56 eV (77%) too low, the 5 splittings on the surface 0.29 eV (31%) too low and the 3 recombinations 0.28 eV (22%) too high. In rev-vdW-DF2, 29 differences between them of over 0.2 eV (0.87 on average) were 58% off, and 86% had the right sign. So rev-vdW-DF2 missed our pass mark (0.2 eV and 25%, with differences under 50% off and 85% right in sign). RPBE met it. Trends between faces are barely tested. No measured case had a halogen, a precursor or a large ligand, or was on Mo or a silicide.", "In all 26 whole reactions that were checked against tabulated enthalpies (of metal halides, carbonyls and RuO₄), all four methods put the way from the gaseous precursor to the film too far uphill, by a mean 1.6 to 1.9 eV a molecule (47% to 57% of the mean size). Their spread doesn't show this error, and how it's shared among the steps is unknown.", "A random 162 steps were searched again on PET-MAD alone, about three times as hard and from another seed. In rev-vdW-DF2 its top was over 0.1 eV lower (about 14% of a typical barrier) in 24, and that much higher in 11. Only 10 of the lower ones were converged saddles that lead to the products, and those were at most 0.5 eV lower.", "As a test of the program alone, VASP made r²SCAN+rVV10 single points on the same structures for 1099 steps of smaller fragments without spin. Its barriers differed from our DFT code's by a mean 0.004 eV (0.6% of their mean size), and by at most 0.03."], "outcome": "The top is a saddle that was converged on DFT's forces, with a negative curvature along its mode. DFT relaxations from its two sides gave the structures before and after it. Those could stop at 0.05 eV/Å, so either may be a shelf and no true minimum. It's the highest point of a path of several stages, not all of which DFT followed.", "top_above_the_reactants_eV": {"rev-vdW-DF2": 0.52, "r²SCAN+rVV10": 0.61, "optB88-vdW": 0.45, "RPBE": 0.89, "range": "0.44 eV, 71% of their mean size (0.16 eV without RPBE)"}, "top_above_the_free_molecule_eV": {"rev-vdW-DF2": -2.34, "r²SCAN+rVV10": -2.68, "optB88-vdW": -2.31, "RPBE": -0.34, "range": "2.34 eV, 122% of their mean size (0.37 eV without RPBE)", "signs": "agree"}, "reaction_energy_eV": {"rev-vdW-DF2": -0.11, "r²SCAN+rVV10": -0.05, "optB88-vdW": -0.17, "RPBE": -0.08, "range": "0.12 eV, 117% of their mean size (0.12 eV without RPBE)", "signs": "agree"}, "rates": {"about": "By transition-state theory, at kT/h over the highest in free energy of the top and the two sides, with no tunnelling, diffusion or count of equivalent paths. Where two fragments meet, a constant is per site, and is to be multiplied by both coverages. The adsorbate's atoms vibrate harmonically on a rigid slab, with imaginary modes and those under 50 cm⁻¹ raised to that, which understates the entropy of what is loosely bound.", "°C": [200, 300, 400], "forward": {"rev-vdW-DF2_zero_point_change_to_the_top_eV": -0.11, "rev-vdW-DF2_prefactor_over_the_top_at_300_°C_per_s": "7.2e+12", "log10_rate_constant_per_s": {"rev-vdW-DF2": [8.4, 9.2, 9.8], "r²SCAN+rVV10": [7.5, 8.5, 9.2], "optB88-vdW": [9.1, 9.8, 10.4], "RPBE": [4.4, 6.0, 7.1], "range": [4.7, 3.8, 3.3], "range_without_RPBE": [1.6, 1.3, 1.2]}}, "backward": {"rev-vdW-DF2_zero_point_change_to_the_top_eV": -0.07, "rev-vdW-DF2_prefactor_over_the_top_at_300_°C_per_s": "9.3e+11", "log10_rate_constant_per_s": {"rev-vdW-DF2": [5.9, 7.0, 7.7], "r²SCAN+rVV10": [5.6, 6.8, 7.6], "optB88-vdW": [6.0, 7.1, 7.8], "RPBE": [2.3, 4.0, 5.2], "range": [3.7, 3.1, 2.6], "range_without_RPBE": [0.4, 0.3, 0.2]}}, "from_the_gas": {"about": "Of an ideal gas that is trapped at every collision, and then either leaves or takes this step, on 15 sites a nm².", "collisions_per_site_and_s_at_10_Pa": [4600.0, 4100.0, 3800.0], "log10_chance_per_collision": {"rev-vdW-DF2": [0.0, 0.0, 0.0], "r²SCAN+rVV10": [0.0, 0.0, 0.0], "optB88-vdW": [0.0, 0.0, 0.0], "RPBE": [-1.8, -2.4, -2.8], "range": [1.8, 2.4, 2.8], "range_without_RPBE": [0.0, 0.0, 0.0]}}}, "in_rev-vdW-DF2": {"apart": {"IrCp(CO)2*": "Ir to 1 Al and 2 Ir; C to 1 Ir (×2)", "Ir(CO)2*": "Ir to 2 Al and 2 Ir", "(Cp)*": "C to 1 Ir (×3); C to 1 Al"}, "along_the_path": {"before": {"eV_against_the_top_on_the_structures_mesh": -0.05, "parting_Ir1–C4_Å": 2.32, "bonded": "Ir to 2 Al and 2 Ir; C to 1 Ir (×3)"}, "top": {"eV_against_the_top_on_the_structures_mesh": 0.0, "parting_Ir1–C4_Å": 2.75, "bonded": "Ir to 2 Al and 2 Ir; C to 1 Ir (×3); C to 1 Al (×2)"}, "after": {"eV_against_the_top_on_the_structures_mesh": -0.51, "parting_Ir1–C4_Å": 3.62, "bonded": "Ir to 2 Al and 2 Ir; C to 1 Al; C to 1 Ir (×5)"}}, "at_the_top": {"bonds_to_the_slab_Å": {"Ir1–Al(s)": [2.37, 2.43], "Ir1–Ir(s)": [2.78, 2.79], "C6–Ir(s)": [2.31], "C8–Al(s)": [2.49], "C10–Al(s)": [2.48], "C12–Ir(s)": [2.09], "C14–Ir(s)": [2.01]}, "own_bonds_Å": {"C2–C4": 1.39, "C4–C6": 1.46, "C6–C8": 1.47, "C2–C10": 1.42, "C8–C10": 1.42, "Ir1–C12": 2.01, "C12–O13": 1.18, "Ir1–C14": 2.07, "C14–O15": 1.19}, "bader_charge_e": -1.62, "bader_charges_e": {"Ir1": -0.68, "C2": -0.03, "C4": -0.09, "C6": -0.1, "C8": -0.2, "C10": -0.17, "C12": 0.77, "O13": -1.09, "C14": 0.75, "O15": -1.09}, "work_function_eV": {"clean": 5.18, "with_it": 5.06}, "d_band_centre_of_the_bonded_atoms_when_clean_eV": -1.7, "largest_move_of_a_slab_atom_Å": 0.22, "wavenumbers_cm-1": "45i 53 58 85 93 107 120 146 154 199 208 215 251 273 394 419 434 474 494 551 589 708 726 752 774 800 825 871 944 979 1025 1052 1075 1215 1268 1321 1370 1423 1772 1792 2905 2982 3052 3115 3130", "structure_Å": "Ir1 0.00 0.00 1.61; C2 -2.89 -1.53 2.87; H3 -3.20 -0.57 3.27; C4 -1.58 -1.97 2.71; H5 -0.72 -1.52 3.22; C6 -1.58 -3.31 2.12; H7 -0.83 -4.03 2.45; C8 -3.00 -3.69 2.08; H9 -3.34 -4.74 2.09; C10 -3.77 -2.58 2.48; H11 -4.86 -2.56 2.57; C12 -1.19 1.58 1.99; O13 -1.63 2.09 2.96; C14 1.42 -1.48 1.90; O15 1.90 -1.84 2.93; Al(s) 1.42 1.05 -0.07; Al(s) -1.30 -0.91 -0.16; Ir(s) -1.22 1.84 -0.08; Ir(s) 1.37 -1.73 -0.09; Ir(s) -1.17 -3.50 -0.15; Al(s) -3.71 -2.55 -0.01"}}, "notes": ["Whatever has over nine atoms other than H is in a wider cell than the rest. Each energy is taken against its own cell's clean slab."], "run_times": ["a search for a fragment's poses with the learned potential PET-MAD (127 atoms): 1,507 s on 16 vCPUs (AMD EPYC).", "a search for a step's saddles with the learned potential PET-MAD (127 atoms): 2,094 s on 16 vCPUs (AMD EPYC).", "rev-vdW-DF2 search for a saddle and its ends in our DFT code, with the learned potential PET-MAD choosing the steps (127 atoms): 1,624 s on 16 vCPUs (Intel Xeon).", "rev-vdW-DF2 relaxation of a slab in our DFT code (112 atoms): 81 s on 16 vCPUs (AMD EPYC).", "rev-vdW-DF2 single point on a slab in our DFT code, with a search for lower electronic states, 3 runs (112 to 127 atoms): 57 to 889 s each on 16 vCPUs (AMD EPYC, Intel Xeon).", "r²SCAN+rVV10 single point on a slab in our DFT code, with a search for lower electronic states, 2 runs (112 to 127 atoms): 194 to 245 s each on 16 vCPUs (AMD EPYC).", "optB88-vdW single point on a slab in our DFT code, with a search for lower electronic states, 2 runs (112 to 127 atoms): 75 to 93 s each on 16 vCPUs (AMD EPYC, Intel Xeon).", "RPBE single point on a slab in our DFT code, with a search for lower electronic states, 2 runs (112 to 127 atoms): 50 to 62 s each on 16 vCPUs (AMD EPYC, Intel Xeon).", "searches for saddles and their ends with a learned potential, and not DFT (127 atoms): 25 s on one shared H100.", "rev-vdW-DF2 force constants of an adsorbate by finite differences in our DFT code, 3 runs (127 atoms): 1,130 to 2,465 s each on 16 vCPUs (Intel Xeon)."]}